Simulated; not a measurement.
{"formula": "Ca2Au3Ga4Sb", "space_group": "P-4m2", "property": "Bader charges", "method": {"name": "r²SCAN, with Bader's analysis of the density", "program": "our DFT code", "known_error": "In our tests on over 100 crystals, our DFT code's and VASP's mean charges of an element differed by 0.01 e in the median, and by about 0.3 e at most, in perchlorates, where our DFT code's match a calculation with all the electrons."}, "notes": ["Sites are numbered by element in the order of the structure's list, and are given only where an element's atoms differ by 0.05 e or more.", "A Bader charge is not an oxidation state: in a salt it's usually smaller, and in an alloy it also counts how the atoms share the space.", "Our own script averages the atoms' charges, and gives any maximum of the density on a bond between two like atoms of a non-metal or metalloid to those atoms.", "Electrons between the atoms, as in an electride, count as an atom's unless the density has a maximum there.", "The values leave out spin–orbit coupling."], "structure": {"cell": {"a": 4.34, "c": 11.248}, "sites": [["Ca", "2g", 0, 0.5, 0.2631], ["Au", "1a", 0, 0, 0], ["Au", "2g", 0, 0.5, 0.629], ["Ga", "1c", 0.5, 0.5, 0.5], ["Ga", "1d", 0, 0, 0.5], ["Ga", "2g", 0, 0.5, 0.8492], ["Sb", "1b", 0.5, 0.5, 0]], "relaxed_in": "r²SCAN", "starting_structure": "a calculated one from the Alexandria database"}, "values": {"mean_charges_e": {"Ca": 1.45, "Au": -1.21, "Ga": 0.24, "Sb": -0.23}, "charges_of_unlike_sites_e": {"Au1": -0.92, "Au2": -1.36, "Ga1": 0.37, "Ga2": 0.37, "Ga3": 0.11}, "mean_basin_volumes_Å3": {"Ca": 14.9, "Au": 28.0, "Ga": 17.8, "Sb": 26.9}}, "ground_state": {"method": "r²SCAN", "program": "our DFT code", "energy_above_hull_meV_per_atom": 80, "magnetic_order": "none"}, "run_times": {"this_property": ["Our DFT code, r²SCAN single point with Bader charges (10 atoms, 384 k-points): 35 s on 4 vCPUs (AMD EPYC)."]}}